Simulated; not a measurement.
{"formula": "Tl2Hg3Se4", "space_group": "C2/c", "property": "relaxed structure and ground state", "method": {"name": "BEEF-vdW", "program": "VASP 6.6.1", "in_general": "The crystal is relaxed with density functional theory in VASP, a plane-wave PAW code, using BEEF-vdW, a nonlocal van der Waals functional that was trained on molecules, solids and surfaces, with spin. DFT starts from a learned potential's guess (PET-MAD or PET-OMat) where that lies near the starting structure, and from the starting structure too where the guess goes far. A few collinear magnetic orders are tried wherever a moment survives, and the relaxation keeps the starting symmetry unless such an order lowers it. All this is at 0 K, for perfectly ordered crystals, without zero-point energy, spin–orbit coupling or a Hubbard U. VASP gives the energies, forces and stresses, and our own optimiser moves the atoms and the cell, with the stress corrected for the finite cutoff.", "caveats": ["Spin–orbit coupling, which is left out, may narrow this gap. In our tests on 202 insulators with thallium, pooled over methods from PBE and r²SCAN to hybrids and G₀W₀, it took 0.15 eV off the gap in the median, and up to 1.0."]}, "structure": {"cell": {"a": 12.771, "b": 7.06, "c": 14.491, "beta": 113.24}, "sites": [["Tl", "8f", 0.1883, 0.0758, 0.0641], ["Hg", "4e", 0, 0.1167, 0.25], ["Hg", "8f", 0.0557, 0.3977, 0.6529], ["Se", "8f", 0.0813, 0.3331, 0.4226], ["Se", "8f", 0.1752, 0.1236, 0.751]], "relaxed_in": "BEEF-vdW", "starting_structure": "a measured one from the Crystallography Open Database", "before_relaxation": {"space_group": "C2/c", "cell": {"a": 11.977, "b": 6.926, "c": 13.203, "beta": 116.36}, "sites": [["Tl", "8f", 0.1648, 0.0865, 0.0456], ["Hg", "4e", 0, 0.1338, 0.25], ["Hg", "8f", 0.0625, 0.3835, 0.6529], ["Se", "8f", 0.0972, 0.3621, 0.4309], ["Se", "8f", 0.1828, 0.1018, 0.7631]]}}, "values": {"volume_Å3_per_atom": 33.35, "density_g_per_cm3": 7.34, "formation_energy_eV_per_atom": -0.21, "band_gap_eV": 1.29, "least_direct_gap_eV": 1.45, "magnetic_order": "none"}, "measured": ["Measured at an unlisted temperature: a = 11.977 Å, b = 6.926 Å, c = 13.203 Å and β = 116.36° (Johnsen et al., Chemistry of Materials, 2011; COD 4000818). The relaxed volume is 22.3% larger. In the measured cell, the relaxed fractional coordinates put every atom within 0.29 Å of its measured place."], "notes_on_the_results": {"notes": ["Relaxed Tl₂Hg₃Se₄: space group C2/c, 18 atoms in the primitive cell, 33.35 Å³ per atom, 7.34 g/cm³", "Neighbours: Tl has 4 Se at 3.12 to 3.49 Å and 1 Tl at 3.78 Å [TlSe₄, all to one side, with angles of 75 to 164°; 1 more Se at 3.96 Å]. Hg1 has 4 Se (2 at 2.76 and 2 at 2.80 Å) [HgSe₄ tetrahedron, angles 106 to 113°]. Hg2 has 2 Se at 2.52 and 2.53 Å (169° apart) [2 more Se at 3.51 to 3.54 Å]. Se1 has 2 Hg at 2.52 and 2.76 Å (94° apart) and 2 Tl at 3.34 and 3.49 Å. Se2 has 2 Hg at 2.53 and 2.80 Å (99° apart) and 2 Tl at 3.12 and 3.32 Å. The shortest Hg–Hg distance is 3.62 Å.", "Formation energy: −0.210 eV per atom, from hcp Tl (space group P6_3/mmc), fcc Hg (space group Fm-3m, not its usual form; BEEF-vdW hardly binds mercury, so this is a much expanded insulator, and not the metal) and trigonal Se (space group P3_121).", "Magnetism: no moments survive from a start with parallel spins.", "Band gap (BEEF-vdW): 1.29 eV, indirect, from the zone-boundary point k = (0.5, 0.5, 0) to Γ. The least direct gap is 1.45 eV, at Γ. Spin–orbit coupling, which is left out, may narrow this gap. In our tests on 202 insulators with thallium, pooled over methods from PBE and r²SCAN to hybrids and G₀W₀, it took 0.15 eV off the gap in the median, and up to 1.0. Here k is in the reciprocal axes of the conventional cell."]}, "run_times": {"this_calculation": ["VASP, BEEF-vdW single point (18 atoms, 15 k-points, spin-polarised, light settings): 3.8 min on 32 vCPUs (AMD EPYC).", "The learned potential PET-OMat, finite-difference Hessian to precondition DFT's relaxation, 3 runs (18 atoms): 10 to 11 s each on 4 vCPUs (AMD EPYC), summing to 32 s.", "VASP, BEEF-vdW relaxation, 3 runs (18 atoms): from 4.0 min (15 k-points, 3 steps) to 14 min (15 k-points, 8 steps) on 32 vCPUs, summing to 26 min.", "VASP, BEEF-vdW single point with band energies (18 atoms, 15 k-points, bands at 109 k-points): 8.4 min on 32 vCPUs (Intel Xeon).", "Together these used 20 vCPU-hours."]}}